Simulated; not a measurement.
{"material": "Pn-3m SiC₂N₄(111), distorted by relaxation, on monolayer WS₂", "what": "A dielectric film's permittivity, and the inverse capacitance of its ideal interface, calculated in r²SCAN+rVV10", "check_against_measurements": "The interface capacitance from this method failed its check against measurements, so it is only an ideal, abrupt interface's and shouldn't be taken for a real device's. On six measured capacitors it did worse than guessing, being about 60 m²/F too low for two of amorphous Al₂O₃, for which sapphire stood in, and from 7 too low to 9 too high for the others. The permittivities were far better than guessing, but also missed the bars that were set beforehand: the static one through a few crystals with soft modes, and the electronic one narrowly.", "cell": {"method": "Both lattices are from r²SCAN+rVV10 in VASP, and the channel is strained to fit the film. This is the pair's smallest fit, whose faces needn't be those that would grow. The learned potential PET-MAD, with D3's dispersion, relaxed 32 placings and chose the endings and how the two lie, on a thicker channel that was then cut to one layer. r²SCAN+rVV10 in our DFT code then relaxed the stack to 0.01 eV/Å, within any symmetry that it nearly had, and with the channel's furthest plane of atoms held where that potential left it. The DFT runs have no spin. It wasn't searched for unstable modes, and nothing tests whether the two would react.", "film": {"bulk_lattice_lengths_A": [6.639, 6.639, 6.639], "atoms": 84, "thickness_between_outer_atoms_A": 17.0, "plane_at_the_interface_before_relaxing": "1 Si and 1 N"}, "channel": {"bulk_lattice_lengths_A": [3.167, 3.167, 12.419], "atoms": 27, "thickness_between_outer_atoms_A": 3.2, "plane_at_the_interface_before_relaxing": "9 S", "strain_in_the_plane": "−1.2% and −1.2%"}, "shortest_distance_across": "2.35 Å, from the channel's S to the film's Si"}, "warnings": ["The film meets the channel with a bare cut of its crystal, whose atoms lack neighbours. A real, passivated face may lie further off, and each Å of vacuum adds 11.3 m²/F.", "Some of these results are doubtful; see the notes after them."], "definitions": "The permittivity is along the film's normal. For a film of thickness t, 1/C per area is t/(ε ε₀) plus this one interface's inverse capacitance, and a capacitor's other interface adds its own. t counts from where the film would begin if all its atoms had the density of its middle, and each Å by which that plane is moved into the film adds 11.29/ε m²/F. A negative value only means that the film acts thinner than t. The added oxide thickness is the same quantity in Å of SiO₂. The channel's quantum capacitance is left out, and is a further term in series, which can be far larger. Here t counts from 0.88 Å above the channel's highest atom. Our DFT code's own output counts t from the input's dielectric_boundary, midway between the two sides, so it prints another value.", "with_relaxed_ions": {"method": "r²SCAN+rVV10, on 3×3 k-points with 0.026 eV of Fermi–Dirac smearing. A charged sheet over the film draws in 3×10¹² electrons per cm², and the values come from a straight line through the potential's change in the film. The ions relax in its field, at 0 K, with the film free along its normal and in shear but clamped in its plane. Constant forces cancel those that the first relaxation left.", "program": "Our DFT code (PAW, 500 eV)", "known_error": "The permittivity was a median of 4% from measurements at room temperature, on 39 crystals, but four of the five measured above 30 came out 18 to 110% too high. The inverse capacitance failed its check, and in trials on about 40 stacks a thicker film, a tighter relaxation or an electrode's finer k-mesh moved it by up to 0.8 m²/F, but for one that then fell into another structure.", "warnings": ["Some of these results are doubtful; see the notes after them."], "why_null": "The film is too thin or uneven for one permittivity, which varies by 5% in its middle. The bulk crystal is unstable at 0 K in this functional, so the static permittivity depends on how the film has distorted. The inverse capacitance's own estimated error is 1.2 m²/F.", "errors_from_the_lines_bend_and_any_leak_alone": {"permittivity": 0.2, "inverse_capacitance_m2_per_F": 1.0}, "static_permittivity": null, "inverse_interface_capacitance_m2_per_F": null, "added_oxide_thickness_A": null, "notes_on_the_results": {"warnings": ["The gate stack's results may be far off because 1.2% of the carriers leaked into the film. Try fewer carriers or a smaller smearing width. If the film atoms closest to the channel are conducting, move dielectric_boundary past them.", "The gate stack's results may be inaccurate because the permittivity varies by 4.8% near the middle of the film. Use a thicker film of one material."]}}, "with_frozen_ions": {"method": "r²SCAN+rVV10, on 3×3 k-points with 0.026 eV of Fermi–Dirac smearing. A charged sheet over the film draws in 3×10¹² electrons per cm², and the values come from a straight line through the potential's change in the film. The ions are frozen.", "program": "Our DFT code (PAW, 500 eV)", "known_error": "The permittivity was 5% too high on average, against 36 measured crystals. This inverse capacitance wasn't compared with measurements. A k-mesh twice as fine moved it by up to 0.3 m²/F on ten electrodes. VASP repeated it within 0.5 on five of the six stacks that had a value in both codes.", "warnings": ["Some of these results are doubtful; see the notes after them."], "errors_from_the_lines_bend_and_any_leak_alone": {"permittivity": 0.05, "inverse_capacitance_m2_per_F": 0.9}, "electronic_permittivity": 2.45, "inverse_interface_capacitance_m2_per_F": 0.9, "added_oxide_thickness_A": 0.3, "notes_on_the_results": {"warnings": ["The gate stack's results may be far off because 1.2% of the carriers leaked into the film. Try fewer carriers or a smaller smearing width. If the film atoms closest to the channel are conducting, move dielectric_boundary past them.", "The gate stack's results may be inaccurate because the permittivity varies by 2.0% near the middle of the film. Use a thicker film of one material."]}}, "bulk_crystal": {"method": "The dielectric response of the film's bulk crystal in r²SCAN+rVV10, along the film's normal, at 0 K and in a fixed cell", "program": "our DFT code", "known_error": "Against measurements, the electronic value was 5% too high on average (41 crystals). The static one was a median of 5% off (43), but up to 60% too high where a mode is soft, and over three times too high in rutile.", "why_null": "The crystal has an unstable mode at 0 K, and so no static permittivity.", "pressure_at_this_lattice_GPa": -0.1, "static_permittivity": null, "electronic_permittivity": 2.49}, "structure": {"about": "As relaxed above. The first 84 atoms are the film's.", "cell_in_the_plane_A": [[9.39, 0.0], [-4.695, 8.132]], "symbols": "N Si N N N C C C C N N N Si N N Si N N N C C C C N N N Si N N Si N N N C C C C N N N Si N N Si N N N C C C C N N N Si N N Si N N N C C C C N N N Si N N Si N N N C C C C N N N Si N S W S S W S S W S S W S S W S S W S S W S S W S S W S", "positions_A": "-4.98 6.88 28.11; 2.03 4.10 27.71; 3.56 3.74 28.27; 0.94 2.99 28.30; 1.52 5.67 27.82; -3.93 7.12 27.64; 4.59 3.13 28.07; -0.15 2.46 28.36; 1.60 6.86 28.00; 5.63 2.58 27.90; -1.20 1.90 28.50; 1.53 8.05 28.17; 2.12 9.54 27.66; -2.77 7.36 27.11; -6.90 9.48 25.99; -2.71 7.76 25.53; -1.28 7.31 24.72; -4.07 7.30 24.58; -2.67 9.53 25.34; -2.59 1.05 24.89; -0.39 6.51 24.72; -5.10 6.70 24.76; 2.04 2.54 25.58; 0.50 5.70 24.64; 3.23 6.14 24.87; 2.06 3.78 25.89; 2.02 5.02 24.62; -2.96 0.77 23.78; 2.26 4.11 23.22; -2.95 0.50 22.12; -6.14 8.02 21.66; 0.58 7.48 21.73; -3.30 1.95 21.32; 2.49 4.20 22.03; -5.21 7.43 21.19; -0.52 7.05 21.52; -3.23 3.15 21.25; -4.28 6.86 20.68; -1.61 6.56 21.35; -3.22 4.35 21.16; -2.92 5.88 20.52; 2.77 4.24 20.87; -2.57 5.77 18.87; 2.36 4.20 19.23; 3.70 3.74 18.33; 1.11 3.09 19.01; 1.85 5.73 18.72; -1.84 5.42 17.98; 4.73 3.12 18.19; 0.01 2.62 18.96; 1.89 6.93 18.68; 5.77 2.57 17.98; -1.09 2.11 18.98; 1.83 8.14 18.66; -2.34 1.48 18.03; -1.11 5.07 17.09; -1.78 1.26 16.45; -0.57 4.77 15.51; 0.75 3.73 15.61; -1.80 4.08 14.59; -0.09 6.20 14.74; -1.03 0.93 15.59; 1.77 3.14 15.35; -2.91 3.57 14.66; 4.56 -0.72 14.75; 2.77 2.49 15.19; 5.38 3.10 14.71; 4.58 0.48 14.72; 4.12 2.05 14.24; 4.44 8.71 14.72; 3.83 2.09 12.60; 0.07 0.47 13.09; -3.25 7.67 12.88; 3.48 7.86 12.26; 0.32 1.99 12.39; 3.45 3.18 12.05; -2.31 7.19 12.32; 2.44 7.31 12.10; 0.17 3.15 12.16; -1.38 6.69 11.75; 1.36 6.82 11.89; -0.02 4.31 11.89; 0.05 5.91 11.52; 3.08 4.17 11.50; 0.07 0.49 6.01; 3.19 7.72 7.58; 0.06 0.49 9.16; 3.20 0.48 6.02; -3.07 7.72 7.59; 3.18 0.51 9.18; 6.31 0.48 6.01; 0.06 7.74 7.61; 6.34 0.51 9.16; -3.06 5.91 6.01; 4.75 5.01 7.58; -3.10 5.91 9.17; 0.06 5.91 6.05; -1.52 5.00 7.61; 0.07 5.90 9.17; 3.18 5.91 6.01; 1.65 5.00 7.61; 3.21 5.92 9.17; -1.50 3.21 6.01; 6.32 2.30 7.57; -1.51 3.18 9.16; 1.63 3.21 6.01; 0.06 2.30 7.58; 1.63 3.18 9.17; 4.75 3.20 6.00; 3.19 2.30 7.59; 4.76 3.20 9.16"}, "notes_on_the_results": {"warnings": ["In the film's middle, bonds have changed by 0.01 Å rms and the spacing by −14.9%. So it is no longer quite the named crystal."]}, "run_times": ["structure search with the learned potential PET-MAD and D3 (138 atoms): 478 s on 16 vCPUs (AMD EPYC).", "r²SCAN+rVV10 relaxation of the stack in our DFT code (111 atoms): 1,301 s on 16 vCPUs (AMD EPYC).", "r²SCAN+rVV10 gating of the stack with frozen ions in our DFT code (111 atoms): 272 s on 16 vCPUs (AMD EPYC).", "r²SCAN+rVV10 gating of the stack with relaxed ions in our DFT code (111 atoms): 874 s on 32 vCPUs (AMD EPYC).", "r²SCAN+rVV10 dielectric response of the bulk crystal in our DFT code (14 atoms): 50 s on 16 vCPUs (AMD EPYC)."]}